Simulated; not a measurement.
{"formula": "ZrCo2Ga3", "space_group": "P6/mmm", "property": "magnetocrystalline anisotropy and orbital moments", "method": {"name": "r²SCAN with spin–orbit coupling, in the projected form, by second variation, summed by tetrahedra", "program": "dft", "known_error": "On 20 ferromagnetic metals in our tests, given their measured structures and orders, it had the measured easy direction for 16 and the anisotropy constant within a factor of two for 10, but another order can reverse its sign. r²SCAN has no unique form for spins that can tilt. On 60 random magnets with small cells, in the DFT code but with smearing, older PAW data and coarser k-meshes, the spin–orbit part in its multicollinear form, which we trust less, differed from the projected form's by a median of 21%, and had the other sign for 6. In the projected form, second variation came within 10% of self-consistent runs for 56 of the 58 of those that had both."}, "notes": ["The anisotropy is for 0 K, and includes the dipolar energy. We haven't tested the orbital moments against measurements.", "The remaining notes are on the crystal's structure and ground state.", "r²SCAN puts the magnetic metals Cr, Fe and Co too low in energy beside many of their compounds, so one that has been made can seem unstable, most of all where that element is among its competing phases."], "caution": "The crystal's structure or ground state is in some doubt; see the notes after the results.", "values": {"anisotropy_constant_MJ_per_m3": -0.51, "anisotropy_energy_meV_per_magnetic_atom": -0.14, "easy_plane_at_right_angles_to": "c", "direction_is_clear_of_the_k_point_error": true, "orbital_moments_μB": {"spins along c": {"Zr": -0.001, "Co": 0.042}, "spins along b": {"Zr": 0.007, "Co": 0.046}}}, "structure": {"cell": {"a": 5.027, "c": 3.918}, "sites": [["Zr", "1a", 0, 0, 0], ["Co", "2c", "1/3", "2/3", 0], ["Ga", "3g", 0.5, 0, 0.5]], "relaxed_in": "r²SCAN", "starting_structure": "a calculated one from the Alexandria database"}, "ground_state": {"method": "r²SCAN", "program": "dft", "energy_above_hull_meV_per_atom": 76, "magnetic_order": "antiferromagnetic"}, "notes_on_the_results": {"notes": ["In the calculated order, spins are opposed in 2/3 of the Co–Co pairs at 2.90 Å and in all at 3.92 Å. The real crystal's pattern can be another.", "Spin–orbit coupling is added to the collinear state by second variation. In r²SCAN the spin moments within atomic spheres are Co ±0.74 μB.", "The spins lie in the plane at right angles to c. Along c they cost 0.138 meV per magnetic atom more, so K = −0.51 MJ/m³, to within about 0.01 from the k-points and how they are summed. The order has less symmetry than the crystal, and this is for the domain whose spins are reversed by the shortest step along [110] and kept by that along b.", "In meV per magnetic atom, the energy along b less that along c is made of −0.137 from spin–orbit coupling in second variation with smearing, −0.002 from removing the smearing and +0.001 from the dipolar fields between the atoms (without a sample's shape). Half the change in each element's spin–orbit energy is Zr −0.003, Co −0.104, Ga −0.027. That splits what two elements cause together equally between them, and would add up to the first part if second order were exact.", "Orbital moments are means over a site's atoms, projected on orthogonalised (Löwdin) atomic orbitals, in second variation, and positive where parallel to the atom's spin.", "The dipolar part is summed over the spin density of the run without spin–orbit coupling. It leaves out each atom's field on itself, taking an atom to be all the points that lie nearest to it.", "In its projected form, r²SCAN sees the spin density only along the direction that is being tested, so a tilt of the spins away from that direction has no exchange field.", "The finest k-mesh has 2,880 points. The directions' energies are summed on it by tetrahedra, which have no smearing but converge more slowly with the k-mesh. The density, the spin and orbital moments and the elements' shares have a Gaussian smearing of 0.1 eV. The PAW data and the cutoff, of 561 eV, are the defaults of the DFT code.", "The remaining notes are on the crystal's structure and ground state.", "DFT often gives a metal weak moments that the real one lacks, so this one's may not be real."]}, "run_times": {"this_property": ["r²SCAN single point (12 atoms, 360 k-points, spin-polarised): 32 s on 8 vCPUs (Intel Xeon).", "NumPy and SciPy, dipolar sum over the spin density: 4 s on 8 vCPUs (Intel Xeon).", "r²SCAN single point with force-theorem magnetic anisotropy, continued from the converged state (12 atoms, 360 k-points, 2,880-point k-mesh for the non-self-consistent bands, spin-polarised): 6.9 min on 8 vCPUs (Intel Xeon).", "Together these used 60 vCPU-minutes."]}}